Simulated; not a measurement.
{"formula": "C16H6O8Pb2", "space_group": "C2/m", "property": "point defect", "of": {"defect": "C vacancy", "site": ["C", "4i", 0.1986, 0, 0.6556]}, "method": {"name": "HSE06 supercell at one k-point, with the atoms held where r²SCAN+rVV10 left them after a search in PBEsol, and corrected for its size", "program": "VASP 6.6.1, with our DFT code for the band gap and the permittivities, and pydefect 0.10.1 for the correction"}, "notes": ["VASP then ran HSE06 on four of the defect's structures and on the perfect cell, with the atoms held. Those are the states that were stable in r²SCAN or might become so, and the hybrid hasn't tested any other charge. The valence-band top is the perfect cell's highest level, moved by r²SCAN's step from its k-point to the true top, and the gap of 3.3 eV is HSE06's by our DFT code. These values leave out spin–orbit coupling, which hardly changes the ground state's gap.", "Only the nearest neighbours are listed, so longer bonds may be left out.", "In such a compound of Pb, HSE06's gap may be too wide as well as too narrow, and the levels' depths err with it.", "The remaining notes are on the crystal's structure and ground state.", "The gap in r²SCAN+rVV10 is typically 20 to 30% too narrow, by our tests."], "caution": "Some of these results are doubtful; see the notes after them.", "structure": {"cell": {"a": 9.13, "b": 18.686, "c": 4.608, "beta": 117.89}, "sites": [["Pb", "4g", 0, 0.2254, 0], ["H", "4i", 0.113, 0, 0.396], ["H", "8j", 0.0911, 0.3847, 0.7246], ["C", "4i", 0.1986, 0, 0.6556], ["C", "4i", 0.4344, 0, 0.3263], ["C", "8j", 0.1305, 0.4361, 0.8449], ["C", "8j", 0.1889, 0.1323, 0.6407], ["C", "8j", 0.2466, 0.4358, 0.1757], ["O", "8j", 0.1202, 0.1274, 0.3308], ["O", "8j", 0.2047, 0.1908, 0.7917]], "relaxed_in": "r²SCAN+rVV10", "starting_structure": "a measured one from the Crystallography Open Database"}, "values": {"host_band_gap_eV": 3.25, "stable_charges": [1, 0, -1], "further_charges_may_be_stable": true, "transition_levels": [{"charges": "+1/0", "above_valence_band_eV": 0.22, "below_conduction_band_eV": 3.03}, {"charges": "0/-1", "above_valence_band_eV": 3.08, "below_conduction_band_eV": 0.17}]}, "ground_state": {"method": "r²SCAN+rVV10", "program": "our DFT code", "energy_above_hull_meV_per_atom": 172, "magnetic_order": "none"}, "notes_on_the_results": {"notes": ["Charges from +2 to −2 were calculated, in a supercell of 96 atoms whose images lie 9.5 Å apart. There, at one mean-value k-point, away from Γ, VASP relaxed 15 defect structures with PBEsol, and then, with r²SCAN+rVV10, the best at each charge that the defect held. A relaxation stops, often at its first step in the second functional, once it is predicted to gain under 4 meV more in the first or 8 meV in the second, and that gain is counted. One that runs out of steps may have up to 50 meV left. The size correction (after Kumagai and Oba) uses a static permittivity of 5.8 to 9.5 by axis. Of three sites it is on the one that is lowest at a charge of 0, by 0.42 and 1.80 eV in PBEsol. Its other charges were started only there, and on another site its levels may differ. Of the five sites that C has, only three were calculated.", "As the Fermi level rises through the gap, the defect's charge seems to go from +1 to 0, then −1. (+1/0) lies 0.22 eV above the valence-band top and 3.03 eV below the conduction-band bottom. (0/−1) lies 3.08 eV above the valence-band top and 0.17 eV below the conduction-band bottom.", "Counting from the valence-band top, the study from r²SCAN+rVV10's energies, in the same gap, has (+1/0) at 0.31 eV; (0/−1) at 2.83 eV; (−1/−2) at 3.14 eV. Not all of that study's levels are settled.", "At a charge of 0, one H atom nearby moves 2.4 Å, into the empty site, and then has 1 C at 1.12 Å, and 3 atoms have between them formed 1 C–H bond of 1.12 Å and 1 C–C bond of 1.53 Å. At a charge of −1, with one unpaired electron and 46% of the atoms' spin on three C, one H atom nearby moves 1.8 Å, and then has 1 C at 1.11 Å, while one other H atom moves 0.9 Å away from the site, and 4 atoms have between them formed 1 C–H bond of 1.11 Å and 1 C–C bond of 1.48 Å. At a charge of +1, with one unpaired electron and 51% of the atoms' spin on two C, one H atom nearby moves 2.4 Å, into the empty site, and then has 1 C at 1.11 Å, and 3 atoms have between them formed 1 C–H bond of 1.11 Å and 1 C–C bond of 1.53 Å.", "The study in r²SCAN has these doubts, which the hybrid hasn't tested. A separate search, for the crystal's doping limits, found this defect lower, with a formation energy at the valence-band top of 6.46 eV at a charge of −2, though perhaps on another site. So a stable charge or a level may be missing or wrong here."], "on_the_method": {"known_error": "This sort of defect wasn't checked systematically, but donors' levels deeper than 0.1 eV were 0.3 eV from measured ones on average, and anion vacancies' 0.5 eV."}}, "run_times": {"this_property": ["Our DFT code, r²SCAN single point (32 atoms, 36 k-points): 16 s on 4 vCPUs (AMD EPYC).", "Our DFT code, r²SCAN single point (32 atoms, 120 k-points): 10 s on 16 vCPUs (AMD EPYC).", "Our DFT code, r²SCAN single point with band energies, 3 runs (32 atoms, 36 k-points): from 9 s (bands at 33 k-points) to 14 s (bands at 99 k-points) on 16 vCPUs (AMD EPYC), summing to 32 s.", "Our DFT code, HSE06 single point with band energies (32 atoms, 36 k-points, bands at 1 k-point): 2.1 min on 16 vCPUs (AMD EPYC).", "Our DFT code, r²SCAN single point with band energies (32 atoms, 63 k-points, bands at 4 k-points): 6 s on 16 vCPUs (AMD EPYC).", "Our DFT code, r²SCAN DFPT Γ-point phonons, permittivity and Born charges with their ground state (32 atoms, 54 k-points, further k-points of its own for the field's response): 73 s on 16 vCPUs (AMD EPYC).", "pydefect, finite-size charge corrections, 17 runs: 2 to 3 s each on 4 vCPUs, summing to 38 s.", "Its runs, timed or not, include those on the perfect crystal, and the semilocal search for the defect's structures."]}}